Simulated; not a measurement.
{"formula": "CsAgUTe3", "space_group": "Cmcm", "property": "Bader charges", "method": {"name": "r²SCAN+rVV10, with Bader's analysis of the density", "program": "our DFT code", "known_error": "In our tests on over 100 crystals, our DFT code's and VASP's mean charges of an element differed by 0.01 e in the median, and by about 0.3 e at most, in perchlorates, where our DFT code's match a calculation with all the electrons."}, "notes": ["Sites are numbered by element in the order of the structure's list, and are given only where an element's atoms differ by 0.05 e or more.", "A Bader charge is not an oxidation state: in a salt it's usually smaller, and in an alloy it also counts how the atoms share the space.", "Our own script averages the atoms' charges, and gives any maximum of the density on a bond between two like atoms of a non-metal or metalloid to those atoms.", "The values leave out spin–orbit coupling.", "The remaining notes are on the crystal's structure and ground state.", "A partly filled 5f shell has several states in r²SCAN, and a calculation can end in one that is up to 0.1 eV per atom above the lowest, with another gap and another ranking of the magnetic orders.", "The ground state's moments on uranium are the spins alone, without the orbital moments that spin–orbit coupling brings. The real moments on uranium, and their order, may be quite different, or they may vanish.", "With moments on an open 5f shell, the gap in r²SCAN+rVV10 was typically one to two thirds of HSE06's in our tests, both without spin–orbit coupling, which may narrow them.", "With spin–orbit coupling a gap in r²SCAN+rVV10 is usually too narrow, so it needn't be nearer the real one than the gap without.", "r²SCAN+rVV10 can choose the wrong magnetic order, or give one to a crystal that really has none."], "caution": "The crystal's structure or ground state is in some doubt; see the notes after the results.", "structure": {"cell": {"a": 4.455, "b": 16.588, "c": 11.584}, "sites": [["Cs", "4c", 0, 0.2522, 0.25], ["Ag", "4c", 0, 0.5405, 0.25], ["U", "4a", 0, 0, 0], ["Te", "4c", 0, 0.938, 0.25], ["Te", "8f", 0, 0.3738, 0.5452]], "relaxed_in": "r²SCAN+rVV10", "starting_structure": "a calculated one from the Open Quantum Materials Database"}, "values": {"mean_charges_e": {"Cs": 0.77, "Ag": 0.02, "U": 1.79, "Te": -0.86}, "charges_of_unlike_sites_e": {"Te1": -0.79, "Te2": -0.9}, "mean_basin_volumes_Å3": {"Cs": 38.2, "Ag": 22.6, "U": 22.7, "Te": 43.5}}, "ground_state": {"method": "r²SCAN+rVV10", "program": "our DFT code", "energy_above_hull_meV_per_atom": 0, "magnetic_order": "antiferromagnetic"}, "notes_on_the_results": {"notes": ["The remaining notes are on the crystal's structure and ground state.", "The ground state's band edges weren't searched for again with spin–orbit coupling, so its gap with that may be too wide."]}, "run_times": {"this_property": ["Our DFT code, r²SCAN+rVV10 single point with Bader charges, with its SCF unconverged (24 atoms, 48 k-points, spin-polarised): 9.5 min on 16 vCPUs (AMD EPYC).", "Our DFT code, r²SCAN+rVV10 single point with Bader charges (24 atoms, 48 k-points, spin-polarised): 9.3 min on 32 vCPUs (Intel Xeon).", "Together these used 7.5 vCPU-hours."]}}